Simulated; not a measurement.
{"formula": "Cr6GaAl", "space_group": "Pm-3", "property": "optical response and colour of a metal", "method": {"name": "r²SCAN", "program": "dft", "known_error": "In our tests on 21 metals, its reflectance near 633 nm missed the measured one by 4 percentage points in the median, but by 19 to 28 in copper, TiN and AuAl₂, and in an earlier test by 38 in VN."}, "notes": ["The spectrum is that of independent particles, without local fields or spin–orbit coupling. The free electrons' damping isn't calculated, but taken as 0.1 eV. The transitions between bands are smeared by 0.1 eV, and their lifetimes, which would smooth peaks and dips, are left out.", "A reflectance is a flat surface's at normal incidence, and the colour is that of its mirror reflection in daylight. They and ε are means over polarisations. The film is free-standing and has that mean ε, and the sunlight is AM1.5G. The sphere is far smaller than the wavelength, and a value for a range is a mean over photon energy.", "These are the figures of the magnetic order that is given, and can change much with that order. The plasma energy and colour can be far off if the moments are false. Its magnetic order, with its orbitals, has less symmetry than the structure, and so adds to any difference between polarisations. Domains, or warmth, would average that part out.", "The lowest plasmon is taken as the first energy at which ε₁ rises through zero with an ε₂ under 2, or under 5 if that zero is sharp. The strongest peak of energy loss can lie far higher. Over 8 eV ε₁ often grazes zero, so the plasmon can be many eV wide, and another zero could have counted. Its energy hasn't been tested against measurement.", "The remaining notes are on the crystal's structure and ground state.", "r²SCAN puts the magnetic metals Cr, Fe and Co too low in energy beside many of their compounds, so one that has been made can seem unstable, most of all where that element is among its competing phases.", "r²SCAN can give a metal moments that are too large, or that the real one lacks, and can choose the wrong order.", "r²SCAN's large moments on Cr made several metals' volumes over 5% too large in our tests."], "caution": "The crystal's structure or ground state is in some doubt; see the notes after the results.", "values": {"unscreened_plasma_energy_of_free_electrons_eV": 1.93, "polarisation_of_plasmon_and_onset": "in the direction in which the crystal conducts best", "lowest_plasmon_eV": 17.64, "interband_onset_eV": null, "reflectance_percent": {"450 nm": 49, "550 nm": 49, "633 nm": 47, "650 nm": 48}, "permittivity_at_633_nm": {"ε1": 10, "ε2": 19}, "interband_ε2": {"0.5 eV": 46, "0.75 eV": 37, "1 eV": 22, "1.25 eV": 16, "1.5 eV": 19, "2 eV": 18, "3 eV": 19, "5 eV": 10}, "colour_CIELAB": {"L*": 75, "a*": -2, "b*": -1, "C*": 2}, "sunlight_absorbed_by_an_opaque_piece_percent": 50, "daylight_through_a_10_nm_film_percent": 22, "width_of_hyperbolic_range_eV": null, "absorption_of_a_small_sphere_in_water_um2_per_um3": {"400 to 700 nm": 10, "700 to 1350 nm": 4.6}, "mean_interband_ε2_from_800_to_2500_nm": 27}, "structure": {"cell": {"a": 4.869}, "sites": [["Cr", "6f", 0.2503, 0, 0.5], ["Ga", "1a", 0, 0, 0], ["Al", "1b", 0.5, 0.5, 0.5]], "relaxed_in": "r²SCAN", "starting_structure": "a guess, made by putting other elements into another crystal's structure, and relaxing or resizing it with learned potentials"}, "ground_state": {"method": "r²SCAN", "program": "dft", "energy_above_hull_meV_per_atom": 106, "magnetic_order": "antiferromagnetic"}, "notes_on_the_results": {"notes": ["The free electrons' plasma energy is 1.93 eV (2.1 at 35° from c, 2.1 at 43° from b and 1.6 at 55° from a). The plasmon is given for light polarised in the direction in which the crystal conducts best. That polarisation's ε₁ first rises through zero at 0.22 eV, but with an ε₂ of 53 that is too damped to count as a plasmon. The lowest zero that is sharp, or has little loss, is the plasmon at 17.64 eV.", "Up to 8 eV, the mean ε₂ of the transitions between bands has local peaks of 46 at 0.6 eV and 21 at 2.4 eV. For light polarised in the direction in which the crystal conducts best, the ε₂ of the transitions between bands is already over 1 at 0.3 eV, the lowest energy that is looked at, so no onset is given. A clear window, in which it stays under 1 just above the plasmon, is looked for only where the plasmon lies under 5 eV.", "At 633 nm, depending on the polarisation, the reflectance runs from 45 to 49%, a contrast of 4 points.", "The absorption of a small sphere of it in water has no strong, clear peak between 0.5 and 5 eV, but rises to 52 μm² per μm³ by 5 eV. The sphere's plasmon needs ε₁ near −3.5 and a small ε₂.", "From 3.63 eV to 3.98 eV, ε₁ is negative for one polarisation and positive for another, and that is the widest of several such stretches. But to count as hyperbolic it has to be larger in size than ε₂ in both, and no such range is 0.05 eV wide. Within that stretch it comes nearest at 3.88 eV, where ε is −1.4 + 15i at 45° from b and 0.88 + 16i at 55° from a.", "The order of its spins splits polarisations that the structure makes alike, so its contrast between polarisations and any hyperbolic range may owe something to that order, and aren't given as values.", "The remaining notes are on the crystal's structure and ground state.", "In its magnetic order, a distortion strains the crystal by up to 0.4% and shifts atoms by up to 0.09 Å, which is averaged out in the structure that is given."]}, "run_times": {"this_property": ["r²SCAN single point with independent-particle optics (8 atoms, 686 k-points, 117 bands, k·p interpolation between the k-points, spin-polarised): 89 s on 16 vCPUs (AMD EPYC)."]}}